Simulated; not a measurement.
{"conductor": "Mo (bcc)", "boundary": "Σ87 (11 -7 2)[11-2] symmetric tilt boundary", "disorientation_deg": 30.4, "series": ["The resistance of grain boundaries in Mo (bcc): symmetric tilt about [11-2]", "The resistance of the Σ87 (11 -7 2)[11-2] symmetric tilt boundary in cubic conductors"], "method": "Landauer transmission at zero bias between two semi-infinite perfect crystals, from plane-wave PAW DFT in our DFT code, in r²SCAN, PBEsol and LAK (the meta-GGA of Lebeda, Aschebrock and Kümmel), all on one structure. The junction's potential comes from a slab of 204 atoms, with about 15 Å or more of each crystal, k-points that span 38 Å or more, a Gaussian smearing of 0.1 eV and no search for lower electronic states. The program then solved that slab again with Fermi–Dirac occupations at 300 K, on k-points that it chose for an error of 1% in the resistance (74 inequivalent ones in r²SCAN, where the table of runs counts the first run's). Each crystal's potential comes from a bulk run of its own. The plane waves fade out smoothly around 450 eV in r²SCAN, 300 eV in PBEsol and 570 eV in LAK. The conductance per area, G, is averaged over the electrons' energies at 300 K, with the atoms at rest, and is summed over 401 inequivalent k-points in r²SCAN, which the program refined. With G₁ and G₂ the perfect crystals' ballistic conductances, the specific resistance is 1/G − (1/G₁ + 1/G₂)/2, a formula that takes the arriving electrons' directions to be randomised. 1 fΩ m² is 10⁻¹⁵ Ω m².", "structure_found_by": "The clean boundary is flat, ordered and at 0 K. 973 trials on interatomic potentials, ranked by the learned potential PET-MAD, proposed its forms. r²SCAN relaxed the best in a periodic bicrystal, whose boundaries are about 13 Å apart, and this is the lowest that ended soundly, or the simplest that ties with it. It was then set between two perfect crystals at r²SCAN's lattice, which were held at the offset of that bicrystal's grains, and r²SCAN relaxed the 19 Å between them again, in a slab with about 7 Å or more of each.", "tests": "On 15 ordered grain boundaries in 11 conductors, 25 Å of each crystal in the slab changed the resistance by at most 0.5%. Relaxing a region about 10 Å thicker around each of those boundaries changed its resistance by at most 2%. As a second code, SIESTA with TBtrans repeated 200 of our smaller ordered boundaries in PBEsol, on the same structures and by the same formula. Of those, 95 had a guest, and 183 were drawn at random. It gave no result on 2 more. Our DFT code's whole resistance differed from SIESTA's by a median 1.3%, and by at most 20%.", "lab_check": "This method missed its lab check. As a share of what measured polycrystals show for each boundary crossed, which is itself uncertain by up to twofold, the median resistance of clean coincidence boundaries was about 90% in Al, 20% in Cu and 20% in Ni. Against less certain measurements it was about 50% in Au and 80% in Mo. Aluminium's coherent twin resisted 9 times as much as in its one measurement, in each of two programs. Earlier studies by this method missed too, as real boundaries in bulk metals resisted more than the calculated ones.", "doubts": ["Some of these results are doubtful; see the notes after them."], "results": {"r²SCAN": {"specific_resistance_fOhm_m2": 0.84, "conductance_per_fOhm_m2": 0.596, "perfect_crystal's_ballistic_conductance_per_fOhm_m2": 1.19, "percent_of_channels_reflected": 50.1, "program's_estimate_of_the_k_sum's_error_in_the_conductance_percent": 0.9}, "PBEsol": {"specific_resistance_fOhm_m2": 0.815, "conductance_per_fOhm_m2": 0.6153, "perfect_crystal's_ballistic_conductance_per_fOhm_m2": 1.23, "percent_of_channels_reflected": 50.2, "program's_estimate_of_the_k_sum's_error_in_the_conductance_percent": 0.9}, "LAK": {"specific_resistance_fOhm_m2": 0.872, "conductance_per_fOhm_m2": 0.5744, "perfect_crystal's_ballistic_conductance_per_fOhm_m2": 1.15, "percent_of_channels_reflected": 50.1, "program's_estimate_of_the_k_sum's_error_in_the_conductance_percent": 0.9}}, "range_across_methods_as_percent_of_their_mean": 6.7, "resistivity_that_one_such_boundary_across_a_line_every_10_nm_would_add_uOhm_cm": {"r²SCAN": 8.4, "PBEsol": 8.15, "LAK": 8.72}, "copper_calculated_likewise": {"boundary": "Σ5 (210)[001] symmetric tilt boundary", "specific_resistance_fOhm_m2": {"r²SCAN": 0.142, "PBEsol": 0.14, "LAK": 0.146}, "this_boundary's_over_that": {"r²SCAN": 5.9, "PBEsol": 5.8, "LAK": 6.0}}, "the_boundary": {"about": "In r²SCAN, for the clean boundary in the periodic bicrystal. A bond joins atoms within 3.8 Å. An atom is disturbed if its neighbours lie, as a root mean square, over a tenth of the shortest bond from their places in either grain.", "lattice_constants_A": [3.151, 3.151, 3.151], "energy_J_m2": 2.206, "excess_volume_A3_per_A2": 0.29, "repeat's_area_A2": 65.5, "the_boundary's_plane_is": "a glide plane", "disturbed_atoms_per_nm2": 33.6, "net_bonds_missing_per_nm2": 6.1, "shortest_distances_A": {"bicrystal": {"Mo–Mo": 2.39}, "bulk": {"Mo–Mo": 2.73}}}, "its_electrons": {"method": "r²SCAN", "percent_reflected_at_0.15_eV_below_the_Fermi_level_at_it_and_0.15_eV_above": [48, 50, 52], "least_and_most_Bader_charge_e": {"between_the_crystals": {"Mo": [-0.18, 0.1]}, "in_the_lower_crystal": {"Mo": 0.01}}}, "structure": {"repeat_in_the_plane_A": [[7.7178, 0.0, 0.0], [3.8589, 8.4837, 0.0]], "lower_crystal": {"fills_the_heights_below_A": 3.252, "vectors_A": [[-7.7178, 0.0, 0.0], [-3.8589, -8.4837, 0.0], [2.5726, 0.8776, 0.2389]], "atoms_A": [["Mo", 5.467, 1.682, 6.238]]}, "atoms_between_A": [["Mo", 5.462, 8.117, 3.373], ["Mo", 4.181, 0.509, 3.607], ["Mo", 6.76, 1.391, 3.849], ["Mo", 1.616, 2.266, 4.094], ["Mo", 4.188, 3.14, 4.325], ["Mo", 6.758, 4.017, 4.566], ["Mo", 9.333, 4.897, 4.802], ["Mo", 4.187, 5.773, 5.045], ["Mo", 6.761, 6.652, 5.283], ["Mo", 9.336, 7.532, 5.518], ["Mo", 4.188, 8.405, 5.753], ["Mo", 2.899, 0.804, 5.997], ["Mo", 5.473, 1.679, 6.241], ["Mo", 8.055, 2.559, 6.484], ["Mo", 2.897, 3.44, 6.723], ["Mo", 5.466, 4.313, 6.945], ["Mo", 8.034, 5.191, 7.187], ["Mo", 2.884, 6.065, 7.436], ["Mo", 5.467, 6.951, 7.671], ["Mo", 8.028, 7.817, 7.905], ["Mo", 6.752, 0.217, 8.142], ["Mo", 1.611, 1.094, 8.389], ["Mo", 4.173, 1.975, 8.613], ["Mo", 6.801, 2.864, 8.854], ["Mo", 9.329, 3.739, 9.153], ["Mo", 4.169, 4.624, 9.348], ["Mo", 6.737, 5.476, 9.581], ["Mo", 9.28, 6.332, 9.797], ["Mo", 4.177, 7.247, 10.015], ["Mo", 6.711, 8.13, 10.32], ["Mo", 5.438, 0.518, 10.472], ["Mo", 8.123, 1.393, 10.836], ["Mo", 2.977, 2.25, 10.981], ["Mo", 5.605, 3.092, 11.071], ["Mo", 8.046, 4.056, 11.683], ["Mo", 2.838, 4.929, 11.794], ["Mo", 5.282, 5.864, 12.059], ["Mo", 7.846, 6.697, 12.103], ["Mo", 10.515, 7.634, 12.16], ["Mo", 4.727, 3.392, 13.27], ["Mo", 2.057, 2.455, 13.327], ["Mo", 7.212, 1.622, 13.371], ["Mo", 4.767, 0.687, 13.635], ["Mo", 6.117, 8.298, 13.747], ["Mo", 3.676, 7.334, 14.359], ["Mo", 8.766, 6.491, 14.449], ["Mo", 6.194, 5.635, 14.594], ["Mo", 3.509, 4.76, 14.957], ["Mo", 8.64, 3.889, 15.11], ["Mo", 6.107, 3.005, 15.415], ["Mo", 3.492, 2.09, 15.633], ["Mo", 0.949, 1.234, 15.849], ["Mo", 6.098, 0.382, 16.082], ["Mo", 7.4, 7.981, 16.277], ["Mo", 4.871, 7.106, 16.576], ["Mo", 9.961, 6.217, 16.817], ["Mo", 7.399, 5.336, 17.041], ["Mo", 4.822, 4.459, 17.288], ["Mo", 2.239, 3.575, 17.525], ["Mo", 7.396, 2.709, 17.759], ["Mo", 4.813, 1.823, 17.994], ["Mo", 2.246, 0.949, 18.243], ["Mo", 7.396, 0.071, 18.485], ["Mo", 8.685, 7.682, 18.707], ["Mo", 6.126, 6.801, 18.946], ["Mo", 3.544, 5.921, 19.188], ["Mo", 8.688, 5.046, 19.433], ["Mo", 6.117, 4.164, 19.677], ["Mo", 3.548, 3.29, 19.912], ["Mo", 8.691, 2.41, 20.147], ["Mo", 6.116, 1.531, 20.385], ["Mo", 3.545, 0.655, 20.628], ["Mo", 4.829, 8.259, 20.864], ["Mo", 9.976, 7.382, 21.105], ["Mo", 7.404, 6.508, 21.336], ["Mo", 4.83, 5.633, 21.581], ["Mo", 2.252, 4.751, 21.823], ["Mo", 7.391, 3.875, 22.057]], "upper_crystal": {"fills_the_heights_above_A": 22.178, "vectors_A": [[7.7178, 0.0, 0.0], [3.8589, 8.4837, 0.0], [-2.5726, -0.8776, 0.2389]], "atoms_A": [["Mo", 6.11, 6.802, 18.953]]}}, "notes_on_the_results": {"doubts": ["In the transmission's longer slab r²SCAN leaves a force of 0.10 eV/Å on a relaxed atom."]}, "run_times": ["r²SCAN relaxation between two leads, in our DFT code (136 atoms): 17 s on one H200.", "r²SCAN transmission in our DFT code (204 atoms): 528 s on one H200.", "PBEsol transmission in our DFT code (204 atoms): 417 s on one H200.", "LAK transmission in our DFT code (204 atoms): 1,229 s on one H200."]}